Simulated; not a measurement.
{"formula": "C2H5N3S2", "space_group": "P2_1", "property": "relaxed structure and formation energy", "method": {"name": "r²SCAN+rVV10", "program": "dft", "known_error": "On molecular and organic crystals with hydrogen in our tests, none with a Hubbard U, it put 14 formation energies 0.1 eV per atom below their measured enthalpies, and made volumes 5% too small, on average. Its competing phases and elements may have used any of our builds. Put on one zero, their energies agreed within 0.13 meV per atom in nine of ten, but about one magnetic run in fifty ended in another state."}, "notes": ["The hull is built from a list of measured and predicted phases of these elements, in the same method. Most of those were relaxed by a learned potential and then loosely by DFT, which in a few left the potential's cell as it was.", "The formation energy leaves out zero-point energy, which matters with so much hydrogen, and in our tests those of compounds rich in N–H bonds lay 0.06 to 0.19 eV per atom below their measured enthalpies.", "The cohesive energy is relative to free atoms, and not to free molecules.", "An organic compound can lie far above the hull and still keep, since its bonds change only over high barriers.", "The groups are judged by their atoms' distances, and leave out bonds to metals.", "A label such as C1 counts that element's sites, in the structure's order.", "The formation energy is relative to graphite, H₂ molecules, N₂ molecules and orthorhombic S₈.", "In a crystal of molecules, the gap in r²SCAN+rVV10 was typically 35 to 45% narrower than by G₀W₀ in our tests."], "caution": "Some of these results are doubtful; see the notes after them.", "values": {"formation_energy_eV_per_atom": -0.167, "energy_above_hull_meV_per_atom": 71, "cohesive_energy_eV_per_atom": 4.14, "band_gap_eV": 2.39, "gap_is_direct": false, "least_direct_gap_eV": 2.44, "density_g_per_cm3": 1.73, "volume_Å3_per_atom": 10.82, "magnetic_order": "none", "covalent_groups_of_non_metals_per_formula_unit": {"C2H5N3S2": 1}, "dimensions_of_bonding": 0, "is_polar": true, "nearest_neighbours_Å": {"H–N": 1.01, "C–N": 1.32, "C–S": 1.68}, "neighbours": {"C1 and C3": "3 N at 1.32 to 1.37 Å", "C2 and C4": "1 N at 1.38 to 1.39 Å and 2 S at 1.68 to 1.71 Å", "H1, H2, H4, H9 and H10": "1 N at 1.01 to 1.02 Å, facing 1 S at 2.54 to 2.67 Å (N–H···S 128 to 157°)", "H3 and H8": "1 N at 1.02 Å, facing 1 S at 2.16 to 2.23 Å (N–H···S 134 to 137°)", "H5 and H6": "1 N at 1.02 to 1.03 Å, facing 1 S at 2.43 Å (N–H···S 139 to 165°)", "H7": "1 N at 1.01 Å, facing 1 S at 2.77 Å (N–H···S 130°)", "N1, N3, N4 and N6": "2 H at 1.01 to 1.02 Å (116 to 122° apart) and 1 C at 1.32 Å", "N2 and N5": "1 H at 1.02 to 1.03 Å and 2 C at 1.37 to 1.39 Å (C–N–C 131 to 132°)", "S1, S2, S3 and S4": "1 C at 1.68 to 1.71 Å"}, "lowest_mixture_of_other_formulas": [{"formula": "(NH4)2S5", "space_group": "P2_1/c", "share_of_atoms": 0.5, "formation_energy_eV_per_atom": -0.3, "structure_is_from": "the Materials Project"}, {"formula": "C3H6N6", "space_group": "P2_1/c", "share_of_atoms": 0.375, "formation_energy_eV_per_atom": -0.23}, {"formula": "C", "share_of_atoms": 0.092}, {"formula": "N2", "space_group": "P4_2/mnm", "share_of_atoms": 0.033, "formation_energy_eV_per_atom": -0.047, "structure_is_from": "the Materials Project"}], "energy_above_that_mixture_meV_per_atom": 71}, "structure": {"cell": {"a": 4.18, "b": 10.269, "c": 12.738, "beta": 108.19}, "sites": [["C", "2a", 0.0447, 0, 0.152], ["C", "2a", 0.1208, 0.5314, 0.6765], ["C", "2a", 0.3969, 0.4867, 0.3392], ["C", "2a", 0.4363, 0.9657, 0.8336], ["H", "2a", -0.0029, 0.6614, 0.9443], ["H", "2a", 0.1619, 0.0247, 1.0091], ["H", "2a", 0.1514, 0.8357, 0.242], ["H", "2a", 0.1262, 0.3328, 0.3711], ["H", "2a", 0.213, 0.6501, 0.8112], ["H", "2a", 0.2162, 0.4548, 0.469], ["H", "2a", 0.2867, 0.8404, 0.1229], ["H", "2a", 0.3611, 0.1522, 0.676], ["H", "2a", 0.386, 0.3282, 0.2466], ["H", "2a", 0.4929, 0.6412, 0.4409], ["N", "2a", 0.066, 0.0662, 0.0654], ["N", "2a", 0.1098, 0.5614, 0.7817], ["N", "2a", 0.1644, 0.8809, 0.1719], ["N", "2a", 0.2353, 0.4206, 0.3962], ["N", "2a", 0.4305, 0.4257, 0.2478], ["N", "2a", 0.5229, 0.6027, 0.3714], ["S", "2a", 0.0133, 0.8886, 0.3859], ["S", "2a", 0.2798, 0.6539, 0.6173], ["S", "2a", 0.3138, 0.1196, 0.8439], ["S", "2a", 0.4169, 0.843, 0.9222]], "relaxed_in": "r²SCAN+rVV10", "before_relaxation": {"source": "a calculated one from the Materials Project", "space_group": "P2_1", "cell": {"a": 4.734, "b": 10.498, "c": 13.294, "beta": 95.28}, "sites": [["C", "2a", 0.042, 0, 0.144], ["C", "2a", 0.1071, 0.5277, 0.6792], ["C", "2a", 0.4038, 0.461, 0.3496], ["C", "2a", 0.4128, 0.9455, 0.8234], ["H", "2a", 0.0405, 0.6519, 0.949], ["H", "2a", 0.1328, 0.0262, 0.9964], ["H", "2a", 0.1633, 0.8442, 0.2266], ["H", "2a", 0.1651, 0.3083, 0.3903], ["H", "2a", 0.1844, 0.6451, 0.8026], ["H", "2a", 0.2133, 0.4268, 0.4811], ["H", "2a", 0.2688, 0.8499, 0.0994], ["H", "2a", 0.4021, 0.1275, 0.6786], ["H", "2a", 0.428, 0.3062, 0.2609], ["H", "2a", 0.4438, 0.6155, 0.4407], ["N", "2a", 0.0307, 0.0605, 0.0556], ["N", "2a", 0.0876, 0.5598, 0.7808], ["N", "2a", 0.1717, 0.8886, 0.1576], ["N", "2a", 0.2608, 0.3923, 0.4122], ["N", "2a", 0.4566, 0.4029, 0.2606], ["N", "2a", 0.4952, 0.5773, 0.3739], ["S", "2a", 0.0042, 0.8866, 0.3695], ["S", "2a", 0.2534, 0.6458, 0.6127], ["S", "2a", 0.3125, 0.0975, 0.8367], ["S", "2a", 0.3763, 0.8262, 0.9091]]}}, "measured": ["Measured at an unlisted temperature: a = 4.204 Å, b = 10.422 Å, c = 12.906 Å and β = 105.07° (Gattow et al., Zeitschrift für anorganische und allgemeine Chemie 497, 167, 1983; COD 1534425). The relaxed volume is 4.9% smaller. In the measured cell, the relaxed fractional coordinates put every atom but H within 0.21 Å of its measured place, and every H within 0.42 Å. A measured place of H is often rough, above all where it was found with X-rays, which hardly see H and put it too near the atom that it is bonded to."], "notes_on_the_results": {"notes": ["DFT reaches this structure both by itself and after a learned potential has taken the relaxation's first steps. No distortion of lower symmetry was looked for, except any that an order of spins or orbitals brings, so the crystal may be unstable against one.", "Through their 3 N, C1 and C3 each share a corner with 1 C (C–N–C 131 to 132°). Through their 1 N and 2 S, C2 and C4 each share a corner with 1 C (C–N–C 131 to 132°).", "The strongest bonds, judged by their lengths, form separate C₂H₅N₃S₂ groups, and the shortest contact between those is H–S at 2.43 Å. Between atoms other than H it is N–S at 3.27 Å.", "Learned potentials relaxed some other structures of this formula and put them higher, and DFT didn't calculate them, so one may still be lower.", "The relaxed crystal is itself among the listed phases, one from the Materials Project, and the Materials Project or the COD lists a sample in its space group.", "No moments survive from a start with parallel spins.", "The band gap is indirect, from Γ to a point near k = (0.31, 0, −0.66). The least direct gap lies at a point near k = (0.25, 0, −0.62). Here k is in the reciprocal axes of the conventional cell."]}, "run_times": {"relaxation_and_ground_state": ["The learned potential PET-MAD, first guess at the structure, which DFT may not use (48 atoms): 28 s on 4 vCPUs (Intel Xeon).", "r²SCAN+rVV10 single point, 2 runs (48 atoms, spin-polarised): 12 s (16 k-points) and 25 s (20 k-points) on 16 vCPUs (Intel Xeon).", "r²SCAN+rVV10 relaxation, 4 runs (48 atoms): from 11 s (12 k-points, 2 steps) to 37 s (20 k-points, 12 steps) on 16 vCPUs (Intel Xeon), summing to 1.7 min.", "r²SCAN+rVV10 single point with band energies, 2 runs (48 atoms, 20 k-points): 13 s (bands at 60 k-points) and 36 s (bands at 40 k-points) on 16 vCPUs.", "Together these used 51 vCPU-minutes."]}}